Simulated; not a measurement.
{"formula": "SrAgGa3", "space_group": "I-4m2", "property": "relaxed structure and formation energy", "method": {"name": "r²SCAN", "program": "dft", "known_error": "On alloys and other crystals with few anions or none in our tests, it missed measured formation enthalpies by 0.05 eV per atom and volumes by 1.5% on average. Its competing phases and elements may have used one too. Put on one zero, their energies agreed within 0.13 meV per atom in nine of ten, but about one magnetic run in fifty ended in another state."}, "notes": ["A learned potential took the relaxation's first steps, and DFT finished it. No distortion of lower symmetry was looked for, except any that an order of spins or orbitals brings, so the crystal may be unstable against one.", "The hull is built from a list of measured and predicted phases of these elements, in the same method. Most of those were relaxed by a learned potential and then loosely by DFT, which in a few left the potential's cell as it was.", "In our tests the cohesive energies of 22 transition metals missed by 0.4 eV per atom on average, and a compound carries its elements' errors in proportion.", "The states at the Fermi level are averaged over about 0.1 eV.", "A label such as Ga1 counts that element's sites, in the structure's order.", "The formation energy is relative to fcc Sr (ferromagnetic in r²SCAN, unlike the real metal; the moments lower that metal by about 8 meV per Sr atom), fcc Ag and α-Ga."], "values": {"formation_energy_eV_per_atom": -0.428, "energy_above_hull_meV_per_atom": 0, "cohesive_energy_eV_per_atom": 3.06, "band_gap_eV": 0.0, "states_at_fermi_level_per_eV_per_atom": 0.3, "unenhanced_sommerfeld_coefficient_mJ_per_K2_per_mol_of_atoms": 0.71, "density_g_per_cm3": 6.36, "volume_Å3_per_atom": 21.14, "magnetic_order": "none", "dimensions_of_bonding": 3, "is_polar": false, "nearest_neighbours_Å": {"Ga–Ga": 2.54, "Ag–Ga": 2.64, "Sr–Ga": 3.36}, "neighbours": {"Sr": "12 Ga (8 at 3.36 and 4 at 3.50 Å) and 4 Ag at 3.50 Å", "Ag": "8 Ga (4 at 2.64 and 4 at 3.12 Å) and 4 Sr at 3.50 Å [distorted cuboctahedron]", "Ga1": "4 Ga at 2.64 Å, 4 Ag at 3.12 Å and 4 Sr at 3.50 Å [distorted cuboctahedron]", "Ga2": "3 Ga (1 at 2.54 and 2 at 2.64 Å), 2 Ag at 2.64 Å and 4 Sr at 3.36 Å"}, "lowest_mixture_of_other_formulas": [{"formula": "Sr2AgGa7", "space_group": "P-4m2", "share_of_atoms": 0.667, "formation_energy_eV_per_atom": -0.452, "structure_is_by_analogy": true}, {"formula": "SrGa2", "space_group": "P6/mmm", "share_of_atoms": 0.2, "formation_energy_eV_per_atom": -0.602, "structure_is_from": "the Materials Project"}, {"formula": "Ag", "share_of_atoms": 0.133}], "energy_above_that_mixture_meV_per_atom": -6}, "structure": {"cell": {"a": 4.406, "c": 10.886}, "sites": [["Sr", "2a", 0, 0, 0], ["Ag", "2c", 0, 0.5, 0.25], ["Ga", "2d", 0, 0.5, 0.75], ["Ga", "4e", 0, 0, 0.3835]], "relaxed_in": "r²SCAN", "before_relaxation": {"source": "a guess, made by putting other elements into another crystal's structure, and relaxing or resizing it with learned potentials", "space_group": "I-4m2", "cell": {"a": 4.4, "c": 10.857}, "sites": [["Sr", "2a", 0, 0, 0], ["Ag", "2c", 0, 0.5, 0.25], ["Ga", "2d", 0, 0.5, 0.75], ["Ga", "4e", 0, 0, 0.3835]]}}, "notes_on_the_results": {"notes": ["Another structure of this formula, one from OQMD in space group Cmcm, lies 4 meV per atom above the crystal, which counts as a tie, and has nearly the same volume.", "The relaxed crystal is itself among the listed phases, one built by analogy with a form of SrCdGa₃.", "No moments survive from a start with parallel spins."]}, "run_times": {"relaxation_and_ground_state": ["The learned potential PET-MAD, first guess at the structure, which DFT may not use (5 atoms): 18 s on 4 vCPUs (AMD EPYC).", "r²SCAN single point, 4 runs (5 atoms): from 7 s (75 k-points, spin-polarised) to 13 s (864 k-points) on 4 vCPUs (AMD EPYC), summing to 38 s.", "r²SCAN relaxation (5 atoms, 400 k-points, 5 steps): 14 s on 4 vCPUs (AMD EPYC).", "r²SCAN single point with band energies (5 atoms, 400 k-points, bands at 184 k-points): 18 s on 4 vCPUs (AMD EPYC).", "Together these used 5.9 vCPU-minutes."]}}